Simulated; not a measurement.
{"formula": "PbTe3", "space_group": "P4/nmm", "property": "relaxed structure and formation energy", "method": {"name": "r²SCAN+rVV10", "program": "dft"}, "notes": ["A learned potential took the relaxation's first steps, and DFT finished it. No distortion of lower symmetry was looked for, except any that an order of spins or orbitals brings, so the crystal may be unstable against one.", "The values with spin–orbit coupling rest on a further run, with no atom moved. All the others leave it out. In our tests on four compounds of Pb, formation energies lay 0.12 eV per atom below measured enthalpies on average without the coupling, and 0.03 below with it.", "The hull is built from a list of measured and predicted phases of these elements, in the same method. Most of those were relaxed by a learned potential and then loosely by DFT, which in a few left the potential's cell as it was.", "Without spin–orbit coupling, which lowers free atoms of Tl, Pb, Bi and Po, the cohesive energy is too high.", "The states at the Fermi level are averaged over about 0.1 eV.", "A label such as Te1 counts that element's sites, in the structure's order.", "The formation energy is relative to fcc Pb and trigonal Te."], "values": {"formation_energy_eV_per_atom": -0.154, "energy_above_hull_meV_per_atom": 90, "cohesive_energy_eV_per_atom": 2.81, "band_gap_eV": 0.0, "states_at_fermi_level_per_eV_per_atom": 0.46, "unenhanced_sommerfeld_coefficient_mJ_per_K2_per_mol_of_atoms": 1.09, "density_g_per_cm3": 7.45, "volume_Å3_per_atom": 32.87, "magnetic_order": "none", "formation_energy_with_spin_orbit_eV_per_atom": -0.125, "band_gap_with_spin_orbit_eV": 0.0, "states_at_fermi_level_with_spin_orbit_per_eV_per_atom": 0.47, "dimensions_of_bonding": 3, "is_polar": false, "nearest_neighbours_Å": {"Pb–Te": 3.13, "Te–Te": 3.18}, "neighbours": {"Pb": "6 Te (1 at 3.13, 4 at 3.18 and 1 at 3.24 Å) [PbTe₆ octahedron]", "Te1": "5 Te (4 at 3.18 and 1 at 3.30 Å) and 1 Pb at 3.24 Å", "Te2": "6 Te (4 at 3.18, 1 at 3.30 and 1 at 3.34 Å)", "Te3": "5 Pb (1 at 3.13 and 4 at 3.18 Å) and 1 Te at 3.34 Å"}, "lowest_mixture_of_other_formulas": [{"formula": "PbTe", "space_group": "Fm-3m", "share_of_atoms": 0.5, "formation_energy_eV_per_atom": -0.489, "structure_is_from": "the Materials Project"}, {"formula": "Te", "share_of_atoms": 0.5}], "energy_above_that_mixture_meV_per_atom": 90}, "structure": {"origin_choice": 2, "cell": {"a": 4.495, "c": 13.013}, "sites": [["Pb", "2c", 0.25, 0.25, 0.1258], ["Te", "2c", 0.25, 0.25, 0.3747], ["Te", "2c", 0.25, 0.25, 0.6282], ["Te", "2c", 0.25, 0.25, 0.885]], "relaxed_in": "r²SCAN+rVV10", "before_relaxation": {"source": "a calculated one from the Alexandria database", "space_group": "P2_1/m", "cell": {"a": 4.546, "b": 4.557, "c": 13.063, "beta": 92.4}, "sites": [["Pb", "2e", 0.2427, 0.25, 0.3753], ["Te", "2e", 0.2493, 0.25, 0.1238], ["Te", "2e", 0.2497, 0.25, 0.8738], ["Te", "2e", 0.2603, 0.25, 0.6191]]}}, "notes_on_the_results": {"notes": ["The crystal's relaxation began in space group P2_1/m with 8 atoms in the primitive cell, and ended within 0.03 Å of the higher symmetry of space group P4/nmm.", "Through its 6 Te, Pb shares edges with 8 Pb, and corners with 4 Pb (Pb–Te–Pb 175°).", "Another structure of this formula, one from Alexandria in space group P4/mmm, lies 27 meV per atom below the crystal. That structure has a formation energy of −0.182 eV per atom and 33.0 Å³ per atom, and is listed with 4 atoms in its primitive cell. On its own mesh of k-points, that structure's gap is zero in r²SCAN+rVV10.", "No moments survive from a start with parallel spins."], "on_the_method": {"known_error": "On compounds with a large volume per atom in our tests, it missed measured formation enthalpies by 0.06 eV per atom and volumes by 1.7% on average. Its competing phases and elements may have used any of our builds. Put on one zero, their energies agreed within 0.13 meV per atom in nine of ten, but about one magnetic run in fifty ended in another state."}}, "run_times": {"relaxation_and_ground_state": ["The learned potential PET-MAD, first guess at the structure, which DFT may not use (8 atoms): 11 s on 4 vCPUs (AMD EPYC).", "r²SCAN+rVV10 single point, 2 runs (8 atoms): 11 s (120 k-points, light settings) and 13 s (32 k-points, spin-polarised) on 4 vCPUs (AMD EPYC).", "r²SCAN+rVV10 single point (8 atoms, 120 k-points, spin-polarised, light settings): 9 s on 16 vCPUs (AMD EPYC).", "r²SCAN+rVV10 relaxation, 3 runs (8 atoms): from 20 s (128 k-points, 9 steps) to 27 s (324 k-points, 9 steps) on 16 vCPUs (AMD EPYC), summing to 69 s.", "r²SCAN+rVV10 single point with band energies (8 atoms, 168 k-points, bands at 249 k-points): 19 s on 16 vCPUs (AMD EPYC).", "r²SCAN+rVV10 single point with density of states (8 atoms, 105 k-points, 840-point k-mesh for the density of states): 7 s on 16 vCPUs (AMD EPYC).", "r²SCAN+rVV10+SOC single point with density of states (8 atoms, 105 k-points, 840-point k-mesh for the density of states): 46 s on 16 vCPUs (AMD EPYC).", "Together these used 42 vCPU-minutes."]}}